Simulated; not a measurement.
{"formula": "BiInTe3", "space_group": "P2_1/m", "property": "lattice thermal conductivity", "of": {"temperature_K": 300}, "method": {"name": "harmonic phonons by finite displacements in r²SCAN+rVV10", "program": "Our DFT code for the forces and phonopy 4.13 for the interpolation, with our own scripts for the force constants and sums", "known_error": "In our tests of r²SCAN, 11 of 136 crystals with a measured structure had an imaginary mode, and in 7 crystals whose lowest mode was at 20i to 73i cm⁻¹, VASP's lay within 9 cm⁻¹ of it."}, "notes": ["Wavevectors q are in the reciprocal axes of the conventional cell.", "The vibrations are calculated without spin–orbit coupling, which can shift them with such heavy atoms.", "The remaining notes are on the crystal's structure and ground state.", "The ground state's two gaps alone don't show whether spin–orbit coupling has inverted the bands.", "Without spin–orbit coupling, the gap in r²SCAN+rVV10 of a compound of Pb, Bi or Po can be far wider than the real one, as it is in PbTe and Bi₂Te₃.", "With spin–orbit coupling a gap in r²SCAN+rVV10 is usually too narrow, unless the bands are inverted, so it needn't be nearer the real one than the gap without."], "caution": "The crystal's structure or ground state is in some doubt; see the notes after the results.", "values": {"conductivity_W_per_m_K": null}, "structure": {"cell": {"a": 8.136, "b": 4.28, "c": 11.215, "beta": 89.6}, "sites": [["Bi", "2e", 0.2075, 0.25, 0.4351], ["In", "2e", 0.4416, 0.25, 0.8756], ["Te", "2e", 0.0151, 0.25, 0.6734], ["Te", "2e", 0.5078, 0.25, 0.6381], ["Te", "2e", 0.7371, 0.25, 0.0193]], "relaxed_in": "r²SCAN+rVV10", "starting_structure": "a calculated one from the Alexandria database"}, "ground_state": {"method": "r²SCAN+rVV10", "program": "our DFT code", "energy_above_hull_meV_per_atom": 109, "magnetic_order": "none"}, "notes_on_the_results": {"notes": ["No conductivity was calculated, since the Boltzmann equation needs every phonon to be real.", "There are imaginary modes at 2 of the 8 wavevectors that were calculated. The lowest calculated mode is 12i cm⁻¹ at q = (1/2, 0, 0). It has 54% of its kinetic energy on Te and 46% on Bi, and moves the atoms mostly along b. So the crystal would probably distort at 0 K, unless zero-point motion prevents it. Heat can make such a structure stable, which harmonic phonons can't show.", "The remaining notes are on the crystal's structure and ground state.", "Started from a learned potential's guess instead, DFT relaxes the crystal into another form, with space group P2_1/m and 39.40 Å³ per atom, which is 39 meV per atom lower.", "Another structure of this formula, one built by analogy in space group P2_1/m too but with its atoms arranged differently, lies 77 meV per atom below the crystal."]}, "run_times": {"this_property": ["Our DFT code, r²SCAN+rVV10 single point, 83 runs: from 14 s (10 atoms, 192 k-points) to 75 s (20 atoms, 96 k-points) on 16 vCPUs (AMD EPYC), summing to 69 min.", "Our DFT code, r²SCAN DFPT permittivity and Born charges with their ground state (10 atoms, 120 k-points, further k-points of its own for the field's response): 6.1 min on 16 vCPUs (Intel Xeon).", "phonopy, phonon spectrum and thermal properties from given force constants (10 atoms): 2 s on 4 vCPUs (AMD EPYC).", "phonopy, phonon density of states from given force constants (10 atoms): 2 s on 4 vCPUs (AMD EPYC).", "Together these used 20 vCPU-hours."]}}